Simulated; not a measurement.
{"formula": "Y8CN3", "space_group": "R-3m", "property": "plasma frequency and Fermi velocity", "method": {"name": "r²SCAN+rVV10", "program": "The DFT code and BoltzTraP2 26.3.1", "known_error": "In our tests on 28 metals, its plasma frequencies missed the measured ones by 13% in the median and were mostly too high, most of all in the magnets Fe and FeSn, at 1.7 and 2.6 times the measured."}, "notes": ["BoltzTraP2 interpolated the bands from 826 irreducible k-points. The sums over the Fermi surface are at 300 K, without spin–orbit coupling. The plasma frequency is Drude's, unscreened. All electrons are taken to have one mean free path λ, which isn't calculated. Correlations that make electrons heavier are left out.", "These are the figures of the magnetic order that is given, and can change much with that order."], "caution": "The crystal's structure or ground state is in some doubt; see the notes after the results.", "structure": {"cell": {"a": 7.069, "c": 17.793}, "sites": [["Y", "6c", 0, 0, 0.2592], ["Y", "18h", 0.1652, 0.8348, 0.5914], ["C", "3a", 0, 0, 0], ["N", "9e", 0.5, 0, 0]], "relaxed_in": "r²SCAN+rVV10", "starting_structure": "a calculated one from the Alexandria database"}, "values": {"plasma_frequency_eV": 1.9, "rms_fermi_velocity_1e5_m_per_s": 2.45, "resistivity_times_mean_free_path_1e-16_ohm_m2": 36.2, "lowest_plasma_frequency_eV": 0.53, "highest_plasma_frequency_eV": 2.3, "resistivity_times_mean_free_path_along_best_axis_1e-16_ohm_m2": 24.9, "resistivity_times_mean_free_path_along_worst_axis_1e-16_ohm_m2": 419}, "ground_state": {"method": "r²SCAN+rVV10", "program": "dft", "energy_above_hull_meV_per_atom": 52, "magnetic_order": "antiferromagnetic"}, "notes_on_the_results": {"notes": ["The plasma frequency is 2.30 eV in the ab plane and 0.53 along c, with a root mean square of 1.90.", "The resistivity times λ is 24.9 × 10⁻¹⁶ Ω m² in the ab plane and 419 along c, with a harmonic mean of 36.2.", "The remaining notes are on the crystal's structure and ground state.", "Only some starts reach its moments, and DFT often gives such a metal moments that the real one lacks, so this one's may not be real."]}, "run_times": {"this_property": ["r²SCAN+rVV10 single point with band energies, 10 runs (24 atoms, 196 k-points, spin-polarised): from 41 s (bands at 28 k-points) to 2.1 min (bands at 413 k-points) on 16 vCPUs (AMD EPYC), summing to 16 min.", "BoltzTraP2, band interpolation and Boltzmann transport, 5 runs (24 atoms): from 3 s (18 bands, 28 irreducible k-points) to 10 s (20 bands, 826 irreducible k-points) on 4 vCPUs (AMD EPYC), summing to 25 s.", "Together these used 4.3 vCPU-hours."]}}